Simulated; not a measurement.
{"formula": "CuAuTeSe3", "space_group": "P2_1/m", "property": "relaxed structure and formation energy", "method": {"name": "r²SCAN", "program": "dft", "known_error": "On compounds other than oxides and halides in our tests, it missed measured formation enthalpies by 0.06 eV per atom and volumes by 1.6% on average. Its competing phases and elements may have used one too. Put on one zero, their energies agreed within 0.13 meV per atom in nine of ten, but about one magnetic run in fifty ended in another state."}, "notes": ["A learned potential took the relaxation's first steps, and DFT finished it. No distortion of lower symmetry was looked for, except any that an order of spins or orbitals brings, so the crystal may be unstable against one.", "The values with spin–orbit coupling rest on a further run, with no atom moved. All the others leave it out.", "The hull is built from a list of measured and predicted phases of these elements, in the same method. Most of those were relaxed by a learned potential and then loosely by DFT, which in a few left the potential's cell as it was.", "In our tests the cohesive energies of 22 transition metals missed by 0.4 eV per atom on average, and a compound carries its elements' errors in proportion.", "A label such as Se1 counts that element's sites, in the structure's order.", "The formation energy is relative to fcc Cu, fcc Au, trigonal Te and trigonal Se.", "Our list of phases has no other structure of this formula, so none was compared.", "Its two gaps alone don't show whether spin–orbit coupling has inverted the bands.", "r²SCAN puts Cu's and Ag's filled d levels too high, so such a compound's gap is typically 0.6 to 1.1 eV too narrow, and can close."], "caution": "Some of these results are doubtful; see the notes after them.", "structure": {"cell": {"a": 4.752, "b": 7.524, "c": 8.282, "beta": 96.91}, "sites": [["Cu", "2e", 0.4282, 0.25, 0.3453], ["Au", "2a", 0, 0, 0], ["Te", "2e", 0.6301, 0.25, 0.069], ["Se", "2e", 0.5705, 0.25, 0.6304], ["Se", "4f", 0.106, 0.5036, 0.3043]], "relaxed_in": "r²SCAN", "before_relaxation": {"source": "a calculated one, made by putting other elements into a structure from the Materials Project or the Crystallography Open Database and relaxing it with the learned potential PET-OMat", "space_group": "P2_1/m", "cell": {"a": 4.658, "b": 7.68, "c": 8.359, "beta": 97}, "sites": [["Cu", "2e", 0.4348, 0.25, 0.3453], ["Au", "2a", 0, 0, 0], ["Te", "2e", 0.6216, 0.25, 0.0654], ["Se", "2e", 0.5655, 0.25, 0.6307], ["Se", "4f", 0.1002, 0.5032, 0.3037]]}}, "values": {"formation_energy_eV_per_atom": -0.089, "energy_above_hull_meV_per_atom": 45, "cohesive_energy_eV_per_atom": 2.95, "band_gap_eV": 0.0, "states_at_fermi_level_per_eV_per_atom": 0.017, "unenhanced_sommerfeld_coefficient_mJ_per_K2_per_mol_of_atoms": 0.04, "density_g_per_cm3": 7.06, "volume_Å3_per_atom": 24.5, "magnetic_order": "none", "formation_energy_with_spin_orbit_eV_per_atom": -0.089, "band_gap_with_spin_orbit_eV": 0.05, "dimensions_of_bonding": 3, "is_polar": false, "nearest_neighbours_Å": {"Cu–Se": 2.38, "Se–Se": 2.43, "Au–Se": 2.51, "Cu–Te": 2.59}, "neighbours": {"Cu": "3 Se (1 at 2.38 and 2 at 2.44 Å) and 1 Te at 2.59 Å [CuSe₃Te, with angles of 100, 103, 104 and 142°]", "Au": "2 Se at 2.51 Å and 4 Te (2 at 2.68 and 2 at 3.52 Å) [AuSe₂Te₂ square, angles 81 to 99°]", "Te": "1 Cu at 2.59 Å and 4 Au (2 at 2.68 and 2 at 3.52 Å)", "Se1": "1 Cu at 2.38 Å and 2 Se at 2.43 Å", "Se2": "1 Se at 2.43 Å, 1 Cu at 2.44 Å and 1 Au at 2.51 Å"}, "shortest_distances_of_other_pairs_Å": {"Au–Au": 3.76, "Cu–Au": 3.8}, "lowest_mixture_of_other_formulas": [{"formula": "CuAuSe4", "space_group": "P2_1/m", "share_of_atoms": 0.417, "formation_energy_eV_per_atom": -0.117, "structure_is_from": "the Materials Project"}, {"formula": "Au3Te6Se4", "space_group": "P-1", "share_of_atoms": 0.361, "formation_energy_eV_per_atom": -0.115, "structure_is_from": "OQMD"}, {"formula": "CuSe", "space_group": "P-3m1", "share_of_atoms": 0.194, "formation_energy_eV_per_atom": -0.203, "structure_is_from": "our own calculations"}, {"formula": "AuSe", "space_group": "C2/m", "share_of_atoms": 0.028, "formation_energy_eV_per_atom": -0.132, "structure_is_from": "the Materials Project"}], "energy_above_that_mixture_meV_per_atom": 45}, "notes_on_the_results": {"notes": ["The states at the Fermi level are averaged over about 0.1 eV. The mesh of k-points doesn't resolve so few, so they and the Sommerfeld coefficient are only rough.", "Through its 1 Te and 3 Se, Cu shares edges with 2 Au, and corners with 2 Au. Through its 4 Te and 2 Se, Au shares edges with 2 Cu and 4 Au, and corners with 2 Cu and 4 Au (Au–Te–Au 155°).", "No lower state came from starting with parallel spins.", "Any gap is under 0.05 eV, as the valence and conduction bands touch or nearly do. They are at most 0.03 eV apart."]}, "run_times": {"relaxation_and_ground_state": ["The learned potential PET-MAD, first guess at the structure, which DFT may not use (12 atoms): 10 s on 4 vCPUs (Intel Xeon).", "r²SCAN single point, 3 runs (12 atoms): from 25 s (128 k-points, light settings) to 32 s (128 k-points) on 4 vCPUs (AMD EPYC), summing to 84 s.", "r²SCAN single point, 3 runs (12 atoms): from 14 s (128 k-points, spin-polarised, light settings) to 18 s (300 k-points) on 16 vCPUs (AMD EPYC), summing to 48 s.", "r²SCAN relaxation (12 atoms, 60 k-points, 6 steps): 12 s on 16 vCPUs (AMD EPYC).", "r²SCAN single point with band energies, 2 runs (12 atoms, 160 k-points): 15 s (bands at 11 k-points) and 31 s (bands at 219 k-points) on 16 vCPUs (AMD EPYC).", "r²SCAN single point with density of states (12 atoms, 72 k-points, 576-point k-mesh for the density of states): 23 s on 16 vCPUs (AMD EPYC).", "r²SCAN+SOC single point with density of states (12 atoms, 72 k-points, 576-point k-mesh for the density of states): 5.9 min on 16 vCPUs (AMD EPYC).", "r²SCAN+SOC single point with band energies, 2 runs (12 atoms, 72 k-points): 26 s (bands at 13 k-points) and 31 s (with a search for the band edges over many further k-points) on 16 vCPUs (AMD EPYC).", "Together these used 2.5 vCPU-hours."]}}